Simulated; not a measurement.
{"formula": "Ba2LaAg5S6", "space_group": "C2/m", "property": "point defect", "of": {"defect": "Y on Ba's site"}, "method": {"name": "HSE06 supercell at one k-point, with the atoms held where r²SCAN left them after a search in PBEsol, and corrected for its size", "program": "VASP 6.6.1, with our DFT code for the band gap and the permittivities, and pydefect 0.10.1 for the correction"}, "notes": ["Charges from +1 to −1 were calculated, in a supercell of 56 atoms whose images lie 9.5 Å apart. There, at one mean-value k-point, away from Γ, VASP relaxed eleven defect structures with PBEsol, and then, with r²SCAN, the best at each charge that the defect held. A relaxation stops, often at its first step in the second functional, once it is predicted to gain under 4 meV more in the first or 8 meV in the second, and that gain is counted. One that runs out of steps may have up to 50 meV left. The size correction (after Kumagai and Oba) uses a static permittivity of 13.2 to 14.9 by axis.", "This Y has its usual valence at a charge of +1, so at −1 the last electrons may be trapped on the host's atoms beside it. Only the nearest neighbours are listed, so longer bonds may be left out.", "The remaining notes are on the crystal's structure and ground state.", "r²SCAN puts Cu's and Ag's filled d levels too high, so such a compound's gap is typically 0.6 to 1.1 eV too narrow, and can close."], "caution": "Some of these results are doubtful; see the notes after them.", "structure": {"cell": {"a": 14.033, "b": 4.266, "c": 11.261, "beta": 94.75}, "sites": [["Ag", "2a", 0, 0, 0], ["Ag", "4i", 0.0195, 0, 0.2533], ["Ag", "4i", 0.3563, 0, 0.0358], ["Ba", "4i", 0.251, 0, 0.709], ["La", "2d", 0, 0.5, 0.5], ["S", "4i", 0.1322, 0, 0.4477], ["S", "4i", 0.1581, 0, 0.0996], ["S", "4i", 0.414, 0, 0.2574]], "relaxed_in": "r²SCAN", "starting_structure": "a measured one from the Crystallography Open Database"}, "values": {"host_band_gap_eV": 2.25, "stable_charges": [1, -1], "transition_levels": [{"charges": "+1/-1", "above_valence_band_eV": 2.1, "below_conduction_band_eV": 0.16}]}, "ground_state": {"method": "r²SCAN", "program": "our DFT code", "energy_above_hull_meV_per_atom": 0, "magnetic_order": "none"}, "notes_on_the_results": {"notes": ["VASP then ran HSE06 on three of the defect's structures and on the perfect cell, with the atoms held. Those are the states that were stable in r²SCAN or might become so, and the hybrid hasn't tested any other charge. The valence-band top is the perfect cell's highest level, moved by r²SCAN's step from its k-point to the true top, and the gap of 2.3 eV is HSE06's by our DFT code.", "As the Fermi level rises through the gap, the defect's charge goes from +1 to −1. (+1/−1) lies 2.10 eV above the valence-band top and 0.16 eV below the conduction-band bottom. It takes more than one electron at once (negative U), and there the charge 0 lies 0.11 eV higher by a hydrogen-like estimate.", "Counting from the valence-band top, the study from r²SCAN's energies, in the same gap, has (+1/−1) at 2.03 eV.", "At a charge of +1, it has 5 S at 2.71 to 2.98 Å and 3 Ag at 3.52 to 4.02 Å, where Ba had 7 S at 3.19 to 3.29 Å and 4 Ag at 3.85 Å (of which 1 Ag is now 4.37 Å away and 2 S are now 3.44 to 3.67 Å away), and lies 0.5 Å off the site, and one Ag atom has moved 0.8 Å towards the defect's site. At a charge of −1, it has 6 S at 2.64 to 3.24 Å and 2 Ag at 3.73 to 4.05 Å, where Ba had 7 S at 3.19 to 3.29 Å and 4 Ag at 3.85 Å (of which 2 Ag are now 4.25 to 4.49 Å away and 1 S is now 3.66 Å away), and lies 0.5 Å off the site, and one S atom has moved 1.1 Å towards the defect's site.", "Much of the conduction-band bottom lies on La, whose 4f levels r²SCAN misplaces, so the defect's levels are less sure than usual. At a charge of −1 the extra electrons spread widely from each of the search's usual starting structures that settled in PBEsol, whose conduction band lies too low. So four distorted starting structures were relaxed again at a k-point where that band lies 0.24 eV higher. The lowest structure that kept those electrons localised was relaxed in r²SCAN at the usual k-point, and kept them there too."], "on_the_method": {"known_error": "Twenty donors' levels were 0.13 eV from measured ones on average, but the eight deeper than 0.1 eV were 0.3 off and the worst 1.2."}}, "run_times": {"this_property": ["Our DFT code, r²SCAN single point (14 atoms, 36 k-points): 9 s on 4 vCPUs (AMD EPYC 9R45).", "Our DFT code, HSE06 single point with band energies (14 atoms, 36 k-points, bands at 2 k-points): 2.4 min on 16 vCPUs (AMD EPYC).", "Our DFT code, r²SCAN single point with band energies (14 atoms, 60 k-points, bands at 4 k-points): 10 s on 4 vCPUs (AMD EPYC).", "Our DFT code, r²SCAN DFPT Γ-point phonons, permittivity and Born charges with their ground state (14 atoms, 60 k-points, further k-points of its own for the field's response): 69 s on 16 vCPUs (AMD EPYC).", "pydefect, finite-size charge corrections, 13 runs: 2 to 3 s each on 4 vCPUs (AMD EPYC), summing to 31 s.", "Its runs, timed or not, include those on the perfect crystal, and the semilocal search for the defect's structures."]}}